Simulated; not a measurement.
{"formula": "ScCoRu", "space_group": "Imma", "property": "magnetic moments under pressure", "method": {"name": "r²SCAN, from cells of slightly less and more volume with the shape and atoms relaxed, at 0 K", "program": "dft", "known_error": "In our tests of r²SCAN on three strongly magnetic metals, the net moment's fall with pressure was within 12% of the measured one in two of them, but three times too small in YFe₂, and in 29 crystals whose d ln m/d ln V was 1 or more, another meta-GGA found no magnetic order in half, and typically differed by a factor of two in the rest."}, "notes": ["The remaining notes are on the crystal's structure and ground state.", "r²SCAN puts the magnetic metals Cr, Fe and Co too low in energy beside many of their compounds, so one that has been made can seem unstable, most of all where that element is among its competing phases.", "r²SCAN can give a metal moments that are too large, or that the real one lacks, and can choose the wrong order."], "caution": "The crystal's structure or ground state is in some doubt; see the notes after the results.", "values": {"log_moment_slope_with_log_volume": 1.58, "hydrostatic_bulk_modulus_GPa": 156}, "structure": {"cell": {"a": 5.078, "b": 5.096, "c": 6.979}, "sites": [["Sc", "4e", 0, 0.25, 0.6285], ["Co", "4c", 0.25, 0.25, 0.25], ["Ru", "4a", 0, 0, 0]], "relaxed_in": "r²SCAN", "starting_structure": "a calculated one, made by putting other elements into a structure from the Materials Project or the Crystallography Open Database and relaxing it with the learned potential PET-OMat"}, "ground_state": {"method": "r²SCAN", "program": "dft", "energy_above_hull_meV_per_atom": 31, "magnetic_order": "antiferromagnetic", "kind_of_order_is_decided_in_this_method": false}, "notes_on_the_results": {"notes": ["With 2% less and more volume (steps of 0.02 in ln V), and the shape and atoms relaxed, in the same magnetic order, the pressure changes by +3.26 and −3.00 GPa, which is a bulk modulus of 156 GPa. Each 1% of volume changes a by 0.44%, b by 0.29% and c by 0.27%.", "The integral of the spin density's size, which is 0.71 μB per atom, changes by −3.28% when squeezed and by +3.05% when stretched, so d ln m/d ln V is 1.58.", "The remaining notes are on the crystal's structure and ground state.", "The magnetic order is undecided, since the lowest states are too close to rank with confidence."]}, "run_times": {"this_property": ["r²SCAN relaxation in a fixed cell, 6 runs (6 atoms, 10×10×10 k-mesh, spin-polarised): from 25 s (1 step) to 42 s (3 steps) on 16 vCPUs (Intel Xeon), summing to 3.4 min."]}}